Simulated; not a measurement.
{"formula": "HfZr3O8", "space_group": "P1", "property": "Raman spectrum", "method": {"name": "harmonic modes at Γ, from force constants, Born charges and Raman tensors by perturbation theory in r²SCAN, with Placzek's formula for a powder's areas at 532 nm and 300 K, off resonance", "program": "The DFT code, with our own scripts for the modes, their symmetries and their areas", "known_error": "In our tests on 40 insulators, half of 110 measured Raman lines were met within 1.4%, and nine in ten within 7%; the line of largest area was the one that is measured strongest in 8 of 10 crystals (whose spectra we took from memory), and no efficiency was set against a measured one."}, "notes": ["Strongest means of largest area. Widths aren't calculated, and a narrow line may stand taller.", "Only a few kinds of bond are examined in naming a mode's motion, so it may also stretch others.", "The values leave out spin–orbit coupling.", "The remaining notes are on the crystal's structure and ground state.", "The gap in r²SCAN is typically 20 to 30% too narrow, by our tests."], "values": {"lines_allowed_by_symmetry": 33, "strongest_line_cm-1": 124, "strongest_line_percent_of_area": 14, "strongest_line_efficiency_1e-9_per_cm_per_sr": 120, "total_efficiency_1e-9_per_cm_per_sr": 850, "lines": [{"frequency_cm-1": 124, "symmetry": "A", "area_percent_of_strongest": 100, "kinetic_energy_and_motion": "O 68%, Zr 21%"}, {"frequency_cm-1": 145, "symmetry": "A", "area_percent_of_strongest": 4, "kinetic_energy_and_motion": "Hf 53%, Zr 42%"}, {"frequency_cm-1": 159, "symmetry": "A", "area_percent_of_strongest": 13, "kinetic_energy_and_motion": "Zr 49%, Hf 40%"}, {"frequency_cm-1": 163, "symmetry": "A", "area_percent_of_strongest": 7, "kinetic_energy_and_motion": "Zr 56%, Hf 40%"}, {"frequency_cm-1": 175, "symmetry": "A", "area_percent_of_strongest": 19, "kinetic_energy_and_motion": "Zr 72%, O 15%"}, {"frequency_cm-1": 184, "symmetry": "A", "area_percent_of_strongest": 12, "kinetic_energy_and_motion": "Zr 84%"}, {"frequency_cm-1": 191, "symmetry": "A", "area_percent_of_strongest": 20, "kinetic_energy_and_motion": "Zr 83%, O 16%"}, {"frequency_cm-1": 228, "symmetry": "A", "area_percent_of_strongest": 3, "kinetic_energy_and_motion": "O 73%, Zr 23%"}, {"frequency_cm-1": 254, "symmetry": "A", "area_percent_of_strongest": 4, "kinetic_energy_and_motion": "O 80%, Zr 18%"}, {"frequency_cm-1": 286, "symmetry": "A", "area_percent_of_strongest": 56, "kinetic_energy_and_motion": "O 79%, Zr 18%; stretches Zr–O"}, {"frequency_cm-1": 289, "symmetry": "A", "area_percent_of_strongest": 21, "kinetic_energy_and_motion": "O 67%, Zr 28%"}, {"frequency_cm-1": 298, "symmetry": "A", "area_percent_of_strongest": 8, "kinetic_energy_and_motion": "O 60%, Zr 34%"}, {"frequency_cm-1": 305, "symmetry": "A", "area_percent_of_strongest": 8, "kinetic_energy_and_motion": "O 87%"}, {"frequency_cm-1": 316, "symmetry": "A", "area_percent_of_strongest": 39, "kinetic_energy_and_motion": "O 75%, Zr 19%; stretches Zr–O"}, {"frequency_cm-1": 326, "symmetry": "A", "area_percent_of_strongest": 30, "kinetic_energy_and_motion": "O 57%, Zr 39%"}, {"frequency_cm-1": 337, "symmetry": "A", "area_percent_of_strongest": 19, "kinetic_energy_and_motion": "O 54%, Zr 43%; stretches Zr–O"}, {"frequency_cm-1": 356, "symmetry": "A", "area_percent_of_strongest": 51, "kinetic_energy_and_motion": "O 59%, Zr 36%"}, {"frequency_cm-1": 363, "symmetry": "A", "area_percent_of_strongest": 30, "kinetic_energy_and_motion": "O 75%, Zr 21%"}, {"frequency_cm-1": 384, "symmetry": "A", "area_percent_of_strongest": 7, "kinetic_energy_and_motion": "O 75%, Zr 22%; stretches Zr–O"}, {"frequency_cm-1": 392, "symmetry": "A", "area_percent_of_strongest": 8, "kinetic_energy_and_motion": "O 81%, Zr 18%; stretches Zr–O"}, {"frequency_cm-1": 398, "symmetry": "A", "area_percent_of_strongest": 13, "kinetic_energy_and_motion": "O 96%"}, {"frequency_cm-1": 448, "symmetry": "A", "area_percent_of_strongest": 29, "kinetic_energy_and_motion": "O 93%; stretches Zr–O"}, {"frequency_cm-1": 469, "symmetry": "A", "area_percent_of_strongest": 14, "kinetic_energy_and_motion": "O 99%; stretches Zr–O"}, {"frequency_cm-1": 474, "symmetry": "A", "area_percent_of_strongest": 11, "kinetic_energy_and_motion": "O 99%"}, {"frequency_cm-1": 515, "symmetry": "A", "area_percent_of_strongest": 8, "kinetic_energy_and_motion": "O 97%"}, {"frequency_cm-1": 541, "symmetry": "A", "area_percent_of_strongest": 50, "kinetic_energy_and_motion": "O 99%; stretches Zr–O"}, {"frequency_cm-1": 568, "symmetry": "A", "area_percent_of_strongest": 11, "kinetic_energy_and_motion": "O 99%; stretches Zr–O"}, {"frequency_cm-1": 575, "symmetry": "A", "area_percent_of_strongest": 26, "kinetic_energy_and_motion": "O 99%; stretches Zr–O and Hf–O"}, {"frequency_cm-1": 619, "symmetry": "A", "area_percent_of_strongest": 34, "kinetic_energy_and_motion": "O 98%; stretches Zr–O"}, {"frequency_cm-1": 640, "symmetry": "A", "area_percent_of_strongest": 49, "kinetic_energy_and_motion": "O 99%; stretches Zr–O"}, {"frequency_cm-1": 668, "symmetry": "A", "area_percent_of_strongest": 3, "kinetic_energy_and_motion": "O 100%; stretches Zr–O"}, {"frequency_cm-1": 685, "symmetry": "A", "area_percent_of_strongest": 7, "kinetic_energy_and_motion": "O 100%; stretches Zr–O"}, {"frequency_cm-1": 729, "symmetry": "A", "area_percent_of_strongest": 2, "kinetic_energy_and_motion": "O 99%; stretches Zr–O"}], "optical_modes_by_where_symmetry_allows_them": {"Raman and infrared": "33A"}, "mean_electronic_permittivity": 4.96}, "structure": {"cell": {"a": 5.062, "b": 5.088, "c": 5.276, "alpha": 89.92, "beta": 89.98, "gamma": 89.85}, "sites": [["Hf", "1a", 0, 0, 0], ["Zr", "1a", 0.0015, 0.4996, 0.5627], ["Zr", "1a", 0.534, 0.9992, 0.501], ["Zr", "1a", 0.5339, 0.4999, 0.0624], ["O", "1a", 0.1996, 0.8585, 0.6688], ["O", "1a", 0.2, 0.3551, 0.8999], ["O", "1a", 0.3337, 0.8597, 0.1672], ["O", "1a", 0.3392, 0.361, 0.4006], ["O", "1a", 0.732, 0.7508, 0.8025], ["O", "1a", 0.7329, 0.2495, 0.7626], ["O", "1a", 0.8059, 0.7519, 0.3005], ["O", "1a", 0.807, 0.2502, 0.261]], "relaxed_in": "r²SCAN", "starting_structure": "an ordered model of a disordered alloy, made by putting other elements into a structure from the Materials Project or the Crystallography Open Database and relaxing it with the learned potential PET-OMat"}, "ground_state": {"method": "r²SCAN", "program": "dft", "energy_above_hull_meV_per_atom": 18, "magnetic_order": "none"}, "notes_on_the_results": {"notes": ["In the vibration at 124 cm⁻¹, with the largest move of an atom taken as 0.1 Å, the first-order changes of length include −0.03 to +0.04 Å for Hf–O (2.03 to 2.25 Å long, and changing most at 2.14) and −0.03 to +0.04 Å for Zr–O (2.04 to 2.27 Å long, and changing most at 2.15).", "Polar modes are given at their transverse frequencies, with only the Raman area that is scattered within about 15 cm⁻¹ of those. Their longitudinal and oblique waves scatter at other frequencies, up to 791 cm⁻¹, and are left out of the lines, the total and the shares.", "A separate calculation of its harmonic spectrum, by frozen waves, found no imaginary mode at its own wavevectors."]}, "run_times": {"this_property": ["r²SCAN DFPT Γ-point phonons, permittivity and Born charges with their ground state (12 atoms, 72 k-points, further k-points of its own for the field's response): 3.4 min on 4 vCPUs (Intel Xeon Platinum 8259CL).", "r²SCAN DFPT Raman tensors and χ⁽²⁾ with their ground state (12 atoms, 3×3×3 k-mesh, 4×4×4 k-mesh for the density and further k-points of its own for the field's response): 60 s on 16 vCPUs (AMD EPYC).", "Together these used 29 vCPU-minutes."]}}